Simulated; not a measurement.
{"formula": "Rb2SrPbSb2", "space_group": "Ibam", "property": "relaxed structure and formation energy", "method": {"name": "r²SCAN+rVV10", "program": "dft"}, "notes": ["A learned potential took the relaxation's first steps, and DFT finished it. No distortion of lower symmetry was looked for, except any that an order of spins or orbitals brings, so the crystal may be unstable against one.", "The values with spin–orbit coupling rest on a further run, with no atom moved. All the others leave it out.", "The hull is built from a list of measured and predicted phases of these elements, in the same method. Most of those were relaxed by a learned potential and then loosely by DFT, which in a few left the potential's cell as it was.", "Without spin–orbit coupling, which lowers free atoms of Tl, Pb, Bi and Po, the cohesive energy is too high.", "The formation energy is relative to bcc Rb, fcc Sr (ferromagnetic in r²SCAN+rVV10, unlike the real metal; the moments lower that metal by about 8 meV per Sr atom), fcc Pb and rhombohedral Sb.", "Our list of phases has no other structure of this formula, so none was compared.", "Without spin–orbit coupling, the gap in r²SCAN+rVV10 of a compound of Pb, Bi or Po can be far wider than the real one, as it is in PbTe and Bi₂Te₃."], "caution": "Some of these results are doubtful; see the notes after them.", "values": {"formation_energy_eV_per_atom": -0.66, "energy_above_hull_meV_per_atom": 40, "cohesive_energy_eV_per_atom": 2.71, "band_gap_eV": 0.54, "gap_is_direct": true, "least_direct_gap_eV": 0.54, "density_g_per_cm3": 4.64, "volume_Å3_per_atom": 42.3, "magnetic_order": "none", "formation_energy_with_spin_orbit_eV_per_atom": -0.651, "band_gap_with_spin_orbit_eV": 0.45, "least_direct_gap_with_spin_orbit_eV": 0.45, "dimensions_of_bonding": 3, "is_polar": false, "nearest_neighbours_Å": {"Pb–Sb": 3.25, "Sr–Sb": 3.29, "Rb–Sb": 3.7}, "neighbours": {"Rb": "5 Sb at 3.70 to 4.22 Å, 2 Pb at 4.03 Å, 2 Sr at 4.21 Å and 4 Rb (2 at 4.50 and 2 at 4.60 Å) [1 more Sb at 4.91 Å]", "Sr": "4 Sb at 3.29 Å, 2 Pb at 3.79 Å, 2 Sr at 3.89 Å and 4 Rb at 4.21 Å", "Pb": "4 Sb at 3.25 Å, 2 Sr at 3.79 Å, 2 Pb at 3.89 Å and 4 Rb at 4.03 Å", "Sb": "2 Pb at 3.25 Å, 2 Sr at 3.29 Å and 5 Rb at 3.70 to 4.22 Å [1 more Rb at 4.91 Å]"}, "lowest_mixture_of_other_formulas": [{"formula": "RbSb", "space_group": "P2_1/c", "share_of_atoms": 0.333, "formation_energy_eV_per_atom": -0.569, "structure_is_from": "the Materials Project"}, {"formula": "Sr5Sb4", "space_group": "Cmce", "share_of_atoms": 0.3, "formation_energy_eV_per_atom": -1.254, "structure_is_by_analogy": true}, {"formula": "RbPb", "space_group": "I4_1/acd", "share_of_atoms": 0.267, "formation_energy_eV_per_atom": -0.35, "structure_is_from": "the Materials Project"}, {"formula": "RbPbSb", "space_group": "P6_3mc", "share_of_atoms": 0.1, "formation_energy_eV_per_atom": -0.413, "structure_is_from": "our own calculations"}], "energy_above_that_mixture_meV_per_atom": 40}, "structure": {"cell": {"a": 7.581, "b": 17.216, "c": 7.778}, "sites": [["Rb", "8j", 0.2237, 0.3203, 0], ["Sr", "4a", 0, 0, 0.25], ["Pb", "4b", 0.5, 0, 0.25], ["Sb", "8j", 0.2457, 0.6056, 0]], "relaxed_in": "r²SCAN+rVV10", "before_relaxation": {"source": "a calculated one from the Alexandria database", "space_group": "Ibam", "cell": {"a": 7.7, "b": 17.494, "c": 7.847}, "sites": [["Rb", "8j", 0.2205, 0.3192, 0], ["Sr", "4a", 0, 0, 0.25], ["Pb", "4b", 0.5, 0, 0.25], ["Sb", "8j", 0.246, 0.6044, 0]]}}, "notes_on_the_results": {"notes": ["With a gap as narrow as this crystal's, r²SCAN+rVV10 can put the wrong valley lowest, as it does in Ge.", "No moments survive from a start with parallel spins.", "The band gap is direct, at a point near k = (0.56, 0, 0). Here k is in the reciprocal axes of the conventional cell.", "Spin–orbit coupling changes the gap by at most a third, and on average narrows the direct gaps by under a third of the least one, so the bands are taken not to be inverted by it."], "on_the_method": {"known_error": "On compounds with a large volume per atom in our tests, it missed measured formation enthalpies by 0.06 eV per atom and volumes by 1.7% on average. Its competing phases and elements may have used any of our builds. Put on one zero, their energies agreed within 0.13 meV per atom in nine of ten, but about one magnetic run in fifty ended in another state."}}, "run_times": {"relaxation_and_ground_state": ["The learned potential PET-MAD, first guess at the structure, which DFT may not use (12 atoms): 13 s on 4 vCPUs (Intel Xeon).", "r²SCAN+rVV10 single point, 2 runs (12 atoms): 15 s (32 k-points) and 22 s (3×3×3 k-mesh, spin-polarised) on 4 vCPUs (Intel Xeon).", "r²SCAN+rVV10 relaxation, 2 runs (12 atoms): 9 s (75 k-points, 2 steps) and 11 s (36 k-points, 6 steps) on 16 vCPUs (Intel Xeon).", "r²SCAN+rVV10 single point with band energies, 2 runs (12 atoms, 48 k-points): 5 s (bands at 15 k-points) and 11 s (bands at 77 k-points) on 16 vCPUs (AMD EPYC).", "r²SCAN+rVV10+SOC single point with band energies, 2 runs (12 atoms, 32 k-points): 12 s (bands at 11 k-points) and 15 s (with a search for the band edges over many further k-points) on 16 vCPUs (AMD EPYC).", "Together these used 20 vCPU-minutes."]}}